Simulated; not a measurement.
{"formula": "NiVF6", "space_group": "P-1", "property": "phonon spectrum", "method": {"name": "harmonic phonons by finite displacements in r²SCAN+U", "program": "The DFT code for the forces and phonopy 4.13 for the interpolation, with our own scripts for the force constants and sums", "known_error": "In our tests of r²SCAN on magnetic insulators, mostly with a U, the highest optical frequency at Γ, without any longitudinal shift, was typically 1% from the measured one and at worst 35% (17 crystals), and the entropy, which lacks the spins' part, up to 22% too low (4)."}, "notes": ["The force constants are from frozen waves at 8 distinct wavevectors, on a superlattice that is at least 9 Å across.", "The LO–TO splitting is from Born charges and ε∞ found by perturbation theory with PBEsol+U, on the crystal as relaxed in PBEsol+U, with a U of 6.2 eV on Ni and 2.4 eV on V, so the longitudinal modes and the highest frequency are less sure than the rest.", "The optical frequencies at Γ are without the shift of the longitudinal modes.", "On a superlattice under 10 Å across the displacements may be off by 5% or more, since it has few of the long waves on which they rest.", "The sums over the modes are given whether or not the crystal survives to each temperature, and leave out anharmonicity, thermal expansion and the spins' part.", "An instability between the calculated wavevectors could be missed, as could a weak one to a uniform strain.", "The Debye temperature is that of a Debye spectrum with the same mean frequency, and can lie far from the usual one, which rests on the sound waves.", "The dispersion's lines are in the reciprocal axes of the conventional cell, and run from Γ up to the wave that doubles the primitive cell. A point with * is interpolated, which is least sure for the lowest branches, and can make a real mode imaginary. At ζ = 0 the longitudinal modes have their shift for that direction. On a superlattice under 10 Å across, a low mode with * can be off by half or more, as one was in our test of HfVGe.", "Wavevectors q are in the reciprocal axes of the conventional cell.", "The remaining notes are on the crystal's structure and ground state.", "The crystal's structure is within 0.1 Å of space group R-3.", "In our tests on five chlorides and bromides, the gap in r²SCAN with a U was up to 1.5 eV too narrow. We have tested no fluoride, whose gap may be several eV too narrow.", "r²SCAN+U can choose the wrong magnetic order, or give one to a crystal that really has none.", "With a U, an order of the d orbitals can distort a crystal far more than it really does."], "caution": "Some of these results are doubtful; see the notes after them.", "values": {"has_imaginary_modes": false, "highest_frequency_cm-1": 729, "optical_frequencies_at_gamma_cm-1": [125, 132, 178, 183, 202, 215, 236, 242, 269, 292, 303, 317, 338, 355, 364, 392, 498, 548, 554, 572, 648], "highest_longitudinal_frequency_at_gamma_cm-1": 729, "frequencies_at_zone_boundary_cm-1": {"q = (0, 1/2, 1/2)": [77, 91, 125, 130, 144, 171, 186, 190, 194, 226, 247, 257, 273, 280, 313, 327, 363, 382, 410, 569, 582, 582, 594, 634], "q = (1/2, 1/2, 1/2)": [79, 84, 130, 136, 146, 167, 183, 193, 200, 223, 247, 263, 271, 284, 317, 360, 383, 404, 455, 563, 564, 575, 606, 631], "q = (1/2, 0, 0)": [79, 86, 126, 140, 151, 167, 184, 187, 196, 221, 250, 263, 280, 282, 309, 367, 376, 407, 452, 565, 566, 566, 611, 630], "q = (0, 1/2, 0)": [101, 111, 113, 127, 137, 166, 188, 197, 211, 229, 259, 269, 294, 314, 328, 338, 352, 369, 388, 518, 542, 550, 645, 705], "q = (1/2, 1/2, 0)": [101, 116, 121, 125, 140, 163, 182, 187, 226, 235, 256, 268, 300, 307, 310, 350, 356, 358, 378, 518, 543, 563, 645, 696], "q = (1/2, 0, 1/2)": [107, 113, 116, 126, 127, 164, 188, 192, 223, 226, 258, 270, 303, 307, 328, 335, 346, 373, 389, 524, 545, 557, 643, 694], "q = (0, 0, 1/2)": [112, 112, 114, 121, 153, 163, 206, 207, 215, 224, 249, 252, 299, 324, 330, 332, 337, 358, 378, 520, 537, 544, 645, 723]}, "dispersion_cm-1": {"(ζ, 0, 0)": {"ζ = 0": [0, 0, 0, 125, 132, 180, 188, 211, 215, 239, 245, 284, 292, 303, 317, 338, 355, 370, 395, 498, 554, 559, 648, 718], "ζ = 1/8*": [24, 27, 64, 130, 134, 182, 188, 204, 217, 238, 246, 281, 292, 305, 319, 327, 361, 372, 397, 500, 556, 561, 648, 710], "ζ = 1/4*": [49, 52, 110, 140, 143, 179, 190, 192, 216, 232, 248, 262, 287, 306, 308, 335, 368, 396, 404, 506, 560, 566, 644, 686], "ζ = 3/8*": [70, 75, 129, 147, 155, 160, 182, 194, 207, 221, 243, 265, 275, 296, 308, 359, 371, 404, 439, 527, 564, 572, 635, 646], "ζ = 1/2": [79, 86, 126, 140, 151, 167, 184, 187, 196, 221, 250, 263, 280, 282, 309, 367, 376, 407, 452, 565, 566, 566, 611, 630]}, "(0, ζ, 0)": {"ζ = 0": [0, 0, 0, 125, 132, 179, 187, 206, 215, 236, 258, 276, 292, 303, 317, 338, 357, 373, 393, 498, 548, 563, 648, 714], "ζ = 1/8*": [36, 39, 44, 127, 131, 177, 189, 202, 213, 233, 259, 278, 291, 304, 319, 341, 355, 372, 390, 500, 548, 561, 648, 713], "ζ = 1/4*": [69, 75, 80, 128, 135, 175, 190, 194, 213, 229, 260, 281, 288, 307, 324, 343, 356, 372, 382, 507, 548, 556, 647, 710], "ζ = 3/8*": [92, 100, 104, 127, 139, 173, 182, 197, 213, 228, 260, 275, 291, 310, 332, 334, 355, 372, 383, 514, 546, 551, 646, 706], "ζ = 1/2": [101, 111, 113, 127, 137, 166, 188, 197, 211, 229, 259, 269, 294, 314, 328, 338, 352, 369, 388, 518, 542, 550, 645, 705]}, "(0, 0, ζ)": {"ζ = 0": [0, 0, 0, 125, 132, 178, 184, 211, 215, 241, 244, 292, 296, 303, 317, 338, 358, 364, 392, 498, 548, 557, 648, 724], "ζ = 1/8*": [35, 37, 50, 127, 132, 178, 185, 203, 221, 240, 243, 288, 299, 305, 316, 335, 358, 364, 389, 501, 547, 556, 648, 724], "ζ = 1/4*": [67, 70, 95, 128, 133, 180, 190, 195, 224, 236, 241, 279, 301, 314, 316, 332, 351, 367, 380, 508, 543, 552, 647, 723], "ζ = 3/8*": [93, 97, 123, 129, 133, 175, 196, 201, 220, 232, 240, 266, 300, 319, 328, 331, 340, 364, 377, 516, 539, 547, 646, 723], "ζ = 1/2": [112, 112, 114, 121, 153, 163, 206, 207, 215, 224, 249, 252, 299, 324, 330, 332, 337, 358, 378, 520, 537, 544, 645, 723]}}, "density_of_states": {"bin_width_cm-1": 40, "percent_of_modes": [0, 2, 8, 11, 11, 10, 9, 10, 8, 8, 2, 1, 3, 4, 5, 3, 4, 2, 0]}, "mean_frequency_cm-1": 309, "mean_frequency_by_element_cm-1": {"Ni": 228, "V": 372, "F": 312}, "debye_temperature_of_the_mean_frequency_K": 593, "widest_gap_cm-1": 31, "branch_groups": [{"branches": 19, "range_cm-1": [0, 467], "kinetic_energy_percent": {"F": 75, "Ni": 16}}, {"branches": 5, "range_cm-1": [498, 729], "kinetic_energy_percent": {"F": 76, "V": 23}}], "zero_point_energy_meV_per_atom": 57.5, "vibrational_free_energy_meV_per_atom": {"50 K": 57, "100 K": 56, "200 K": 45, "298 K": 27, "600 K": -68, "1000 K": -250}, "vibrational_entropy_J_per_K_mol_atoms": {"50 K": 1.3, "100 K": 5.3, "200 K": 14.3, "298 K": 21.8, "600 K": 37.3, "1000 K": 49.6}, "isochoric_heat_capacity_J_per_K_mol_atoms": {"50 K": 3.1, "100 K": 9.1, "200 K": 16.8, "298 K": 20.3, "600 K": 23.6, "1000 K": 24.4}, "isochoric_specific_heat_at_298_K_J_per_g_K": 0.725, "mean_on_site_force_constant_N_per_m": {"Ni": 220, "V": 536, "F": 141}, "rms_displacement_along_one_axis_at_298_K_Å": {"Ni": 0.084, "V": 0.077, "F": 0.11}, "rms_displacement_along_one_axis_at_0_K_Å": {"Ni": 0.041, "V": 0.038, "F": 0.063}, "rms_displacement_by_axis_at_298_K_Å": {"Ni": {"a": 0.084, "b": 0.086, "c": 0.082}, "V": {"a": 0.078, "b": 0.08, "c": 0.076}, "F": {"a": 0.109, "b": 0.11, "c": 0.11}}}, "structure": {"cell": {"a": 4.961, "b": 4.977, "c": 5.298, "alpha": 89.74, "beta": 62.12, "gamma": 60.35}, "sites": [["Ni", "1a", 0, 0, 0], ["V", "1g", 0, 0.5, 0.5], ["F", "2i", 0.1201, 0.141, 0.2649], ["F", "2i", 0.1266, 0.2608, 0.7432], ["F", "2i", 0.4791, 0.3783, 0.2542]], "relaxed_in": "r²SCAN+U (U = 2.4 eV on Ni and 1 eV on V)", "starting_structure": "a calculated one, made by putting other elements into a structure from the Materials Project or the Crystallography Open Database and relaxing it with the learned potential PET-OMat"}, "ground_state": {"method": "r²SCAN+U", "program": "dft", "energy_above_hull_meV_per_atom": 0, "magnetic_order": "antiferromagnetic"}, "notes_on_the_results": {"notes": ["The zone's boundary is listed only where a wave doubles the cell. The softest mode there has 42% of its kinetic energy on F, 34% on Ni and 24% on V.", "The forces are those of its calculated antiferromagnetic order at 0 K.", "Its d or f orbitals are ordered, and how its modes split depends on which of their states the search found.", "The remaining notes are on the crystal's structure and ground state.", "The crystal's relaxation began in space group R-3 with 8 atoms in the primitive cell, and didn't keep that symmetry."]}, "run_times": {"this_property": ["r²SCAN+U single point, 124 runs (spin-polarised): from 26 s (16 atoms, 192 k-points) to 3.2 min (32 atoms, 96 k-points) on 16 vCPUs, summing to 2.7 h.", "PBEsol+U single point, 4 runs (16 atoms, spin-polarised): from 6 s (24 k-points, light settings) to 19 s (60 k-points) on 4 vCPUs (AMD EPYC), summing to 43 s.", "PBEsol+U single point (16 atoms, 200 k-points, spin-polarised): 17 s on 16 vCPUs (AMD EPYC).", "PBEsol+U search for the lowest filling of the orbitals, 2 runs (16 atoms, 18 k-points, spin-polarised, light settings): 6 to 43 s each on 4 vCPUs (AMD EPYC).", "PBEsol+U relaxation (16 atoms, 60 k-points, spin-polarised, 10 steps): 18 s on 16 vCPUs (AMD EPYC).", "PBEsol+U single point with band energies, 2 runs (16 atoms, 200 k-points, spin-polarised): 14 s (bands at 14 k-points) and 23 s (bands at 134 k-points) on 16 vCPUs (AMD EPYC).", "PBEsol+U DFPT permittivity and Born charges with their ground state (16 atoms, 108 k-points, further k-points of its own for the field's response, spin-polarised): 65 s on 16 vCPUs (AMD EPYC).", "phonopy, phonon spectrum and thermal properties from given force constants (8 atoms): 5 s on 4 vCPUs (AMD EPYC).", "phonopy, phonon density of states from given force constants (8 atoms): 3 s on 4 vCPUs (AMD EPYC).", "phonopy, phonon dispersion from given force constants (8 atoms): 1 s on 4 vCPUs (AMD EPYC).", "Together these used 43 vCPU-hours."]}}